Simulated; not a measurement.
{"formula": "Mn3TiS6", "space_group": "R3", "property": "orbital make-up of the electronic states", "method": {"name": "r²SCAN, with Löwdin's projections of the states", "program": "our DFT code", "known_error": "In our tests on 61 crystals, our DFT code and VASP agreed within 0.05 eV on a centre and 1 point on a share nine times in ten, but another choice of orbitals often changes a share by 10 to 60% of itself, and typically moves a centre by 0.1 eV, or by 0.3 for an early metal's d and 0.7 for a metal's p."}, "notes": ["Our DFT code projects the states on free atoms' orbitals, made orthogonal by Löwdin's method, and our own script averages over energy, so counts and shares are approximate.", "A shell's centre is the mean energy of the middle 80% of its filled states, over all its element's atoms, and its marks are the means around their 10% and 90% points. Its count includes its share of the bonds, so a formally empty shell has one too.", "Energies are from the Fermi level, and states are counted down to −12 eV, or −17 for Ti 3d and S 3p. A shell may have gaps between its marks, so its centre is a mean and needn't be a level. Weight in a distant band can pull a mark far out, and the centre too.", "Densities of states are of both spins, and are converged to about 5%, except beside narrow peaks and in dips. Those at the Fermi level are averaged over about 0.1 eV, so beside a steep edge they take in its tail.", "The rest of the states lies in shells that aren't named, such as most elements' outer s, or in no orbital, as between the atoms. Most metals' empty p shells aren't projected on, so their neighbours' counts and shares take in part of that weight.", "The remaining notes are on the crystal's structure and ground state.", "Without a U, r²SCAN can turn an insulating sulfide or selenide with moments into a metal, as r²SCAN did GaV₄S₈ in our tests, though most such metals had no gap in HSE06 either.", "r²SCAN can give a metal moments that are too large, or that the real one lacks, and can choose the wrong order."], "caution": "The crystal's structure or ground state is in some doubt; see the notes after the results.", "values": {"filled_shells": {"Mn 3d": {"electrons_per_atom": 5.2, "centre_eV": -3.6, "lower_mark_eV": -5.2, "upper_mark_eV": -1.7}, "Ti 3d": {"electrons_per_atom": 2.6, "centre_eV": -3.26, "lower_mark_eV": null, "upper_mark_eV": -0.8}, "S 3p": {"electrons_per_atom": 4.8, "centre_eV": -3.45, "lower_mark_eV": -5.6, "upper_mark_eV": -1.3}}, "states_at_the_fermi_level_per_eV_per_atom": 0.25, "mean_states_per_eV_per_atom_in_ranges_from_the_fermi_level": {"−1.5 to 0 eV": 0.39, "−0.3 to 0 eV": 0.26, "0 to 0.3 eV": 0.32, "0 to 1.5 eV": 0.62}, "shares_at_the_fermi_level_percent": {"S 3p": 56, "Mn 3d": 25, "Ti 3d": 14, "the rest": 5}, "states_at_the_fermi_level_per_eV_per_atom_of_its_element": {"Mn 3d": 0.21, "Ti 3d": 0.35, "S 3p": 0.23}}, "structure": {"cell": {"a": 6.145, "c": 16.817}, "sites": [["Mn", "3a", 0, 0, 0], ["Mn", "3a", 0, 0, 0.1911], ["Mn", "3a", 0, 0, 0.495], ["Ti", "3a", 0, 0, 0.6857], ["S", "9b", -0.007, 0.3097, 0.0898], ["S", "9b", 0.015, 0.697, 0.5919]], "relaxed_in": "r²SCAN", "starting_structure": "a calculated one from the Alexandria database"}, "ground_state": {"method": "r²SCAN", "program": "our DFT code", "energy_above_hull_meV_per_atom": 61, "magnetic_order": "ferromagnetic", "kind_of_order_is_decided_in_this_method": false}, "notes_on_the_results": {"notes": ["Part of Ti 3d lies far down, among the s bands, which pull its lower mark down to −8.3 eV, so that isn't given as a value.", "Within 1.5 eV of the Fermi level the density of states, per eV and atom and averaged over about 0.1 eV, is highest (1.16) at +1.45 eV. Within 1.5 eV of the Fermi level it is lowest (0.22) at −0.05 eV.", "The remaining notes are on the crystal's structure and ground state.", "The magnetic order is undecided, since the lowest states are too close to rank with confidence.", "The Mn and Ti ions lie on a symmetry axis and, by a rough count from the net moment, may have their d level partly filled, and no run started from a Jahn–Teller distortion that alternates from ion to ion. So r²SCAN could have missed a gap that needs such a distortion, or an order of the orbitals or charges."]}, "run_times": {"this_property": ["Our DFT code, r²SCAN single point with density of states (10 atoms, 7×7×7 k-mesh, 13×13×13 k-mesh for the density of states, spin-polarised): 1.7 min on 16 vCPUs (AMD EPYC)."]}}